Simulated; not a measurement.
{"formula": "Na2NiO3", "space_group": "Fddd", "property": "relaxed structure and formation energy", "method": {"name": "r²SCAN+U (U = 2.4 eV on Ni)", "program": "dft", "known_error": "On oxides and halides with a U in our tests, it missed measured formation enthalpies by 0.03 eV per atom and volumes by 1% on average. Its competing phases and elements may have used any of our builds. Put on one zero, their energies agreed within 0.13 meV per atom in nine of ten, but about one magnetic run in fifty ended in another state."}, "notes": ["A learned potential took the relaxation's first steps, and DFT finished it. No distortion of lower symmetry was looked for, except any that an order of spins or orbitals brings, so the crystal may be unstable against one.", "The hull is built from a list of measured and predicted phases of these elements, in the same method. Most of those were relaxed by a learned potential and then loosely by DFT, which in a few left the potential's cell as it was.", "The energies of the metals with a U, and of O₂, F₂ and Cl₂, each have a shift that is fitted to measured formation enthalpies.", "A label such as Na1 counts that element's sites, in the structure's order.", "The formation energy is relative to bcc Na, Ni's fitted energy and O₂'s fitted energy.", "In a compound of low-spin Fe, Co or Ni without moments, the gap in r²SCAN+U can be too wide as well as too narrow."], "structure": {"origin_choice": 2, "cell": {"a": 6.253, "b": 8.578, "c": 17.617}, "sites": [["Na", "16g", 0.125, 0.125, 0.0473], ["Na", "16g", 0.125, 0.125, 0.3688], ["Ni", "16g", 0.125, 0.125, 0.5413], ["O", "16e", 0.4308, 0.125, 0.125], ["O", "32h", 0.0995, 0.3497, 0.7181]], "relaxed_in": "r²SCAN+U (U = 2.4 eV on Ni)", "before_relaxation": {"source": "a guess, made by putting other elements into another crystal's structure, and relaxing or resizing it with learned potentials", "space_group": "Fddd", "origin_choice": 2, "cell": {"a": 6.187, "b": 8.582, "c": 17.678}, "sites": [["Na", "16g", 0.125, 0.125, 0.0471], ["Na", "16g", 0.125, 0.125, 0.3687], ["Ni", "16g", 0.125, 0.125, 0.5413], ["O", "16e", 0.4287, 0.125, 0.125], ["O", "32h", 0.0999, 0.3497, 0.7178]]}}, "values": {"formation_energy_eV_per_atom": -1.3, "energy_above_hull_meV_per_atom": 30, "band_gap_eV": 1.5, "gap_is_direct": false, "least_direct_gap_eV": 1.56, "density_g_per_cm3": 4.29, "volume_Å3_per_atom": 9.84, "magnetic_order": "none", "dimensions_of_bonding": 3, "is_polar": false, "nearest_neighbours_Å": {"Ni–O": 1.91, "Na–O": 2.18}, "neighbours": {"Na1": "6 O (2 at 2.23, 2 at 2.35 and 2 at 2.38 Å) [NaO₆ octahedron, angles 75 to 109°]", "Na2": "6 O (2 at 2.18, 2 at 2.25 and 2 at 2.31 Å) [NaO₆ octahedron, angles 76 to 104°]", "Ni": "6 O (2 at 1.91, 2 at 1.92 and 2 at 1.94 Å) [NiO₆ octahedron, angles 77 to 97°]", "O1": "2 Ni at 1.91 Å (101° apart) and 4 Na (2 at 2.18 and 2 at 2.35 Å)", "O2": "2 Ni at 1.92 and 1.94 Å (103° apart) and 4 Na at 2.23 to 2.38 Å"}, "shortest_distances_of_other_pairs_Å": {"Na–Na": 2.74, "Ni–Ni": 2.95, "Na–Ni": 2.98}, "lowest_mixture_of_other_formulas": [{"formula": "NaNiO2", "space_group": "C2/m", "share_of_atoms": 0.667, "formation_energy_eV_per_atom": -1.359, "structure_is_from": "the Materials Project"}, {"formula": "Na2O2", "space_group": "P-62m", "share_of_atoms": 0.333, "formation_energy_eV_per_atom": -1.27, "structure_is_from": "the Materials Project"}], "energy_above_that_mixture_meV_per_atom": 30}, "notes_on_the_results": {"notes": ["Through its 6 O, Na1 shares edges with 8 Na and 4 Ni, and corners with 2 Na (Na–O–Na 163°) and 4 Ni. Through its 6 O, Na2 shares edges with 7 Na and 5 Ni, and corners with 4 Na (Na–O–Na 162 to 163°) and 2 Ni. Through its 6 O, Ni shares edges with 9 Na and 3 Ni, and corners with 6 Na.", "Another structure of this formula, one from the Materials Project in space group C2/m, lies 8 meV per atom below the crystal. That structure has a formation energy of −1.309 eV per atom and 9.9 Å³ per atom, and is listed with 12 atoms in its primitive cell. On its own mesh of k-points, that structure's gap is 1.5 eV in r²SCAN+U.", "The relaxed crystal is itself among the listed phases, one built by analogy with a form of Na₂PtO₃.", "No moments survive from a start with parallel spins.", "Occupations of the d shells' natural orbitals, out of 1 for each spin, with U = 2.4 eV on Ni: Ni, 1.00 × 3, 0.54, 0.53 in both spins.", "The band gap is indirect, from a point near k = (0, 0.22, 0) to a point near k = (0.6, 0, 0). The least direct gap lies at a point near k = (0.55, 0, 0). Here k is in the reciprocal axes of the conventional cell."]}, "run_times": {"relaxation_and_ground_state": ["The learned potential PET-OMat, first guess at the structure, which DFT may not use (24 atoms): 10 s on 4 vCPUs (AMD EPYC).", "r²SCAN+U single point, 7 runs (24 atoms, spin-polarised): from 22 s to 58 s (both of those: 32 k-points) on 4 vCPUs (Intel Xeon), summing to 4.8 min.", "r²SCAN+U single point (24 atoms, 189 k-points): 14 s on 16 vCPUs (Intel Xeon).", "r²SCAN+U relaxation (24 atoms, 48 k-points, 6 steps): 9 s on 16 vCPUs (Intel Xeon).", "r²SCAN+U search for the lowest filling of the orbitals (24 atoms, 15 k-points, spin-polarised, light settings): 2.2 min on 4 vCPUs (Intel Xeon).", "r²SCAN+U single point with band energies, 2 runs (24 atoms, 189 k-points): 11 s (bands at 15 k-points) and 20 s (bands at 61 k-points) on 16 vCPUs (Intel Xeon).", "Together these used 43 vCPU-minutes."]}}